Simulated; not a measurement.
{"formula": "MgCd4S5", "space_group": "I-4", "property": "Seebeck coefficient against doping and temperature", "of": {"carriers": "holes"}, "method": {"name": "Boltzmann equation at a constant relaxation time, on r²SCAN's bands with spin–orbit coupling and without rVV10", "program": "The DFT code and BoltzTraP2 26.3.1", "known_error": "In our only tests with gaps over 1 eV in r²SCAN, on three oxides and TiCoSb, whose gaps reach 2.2 eV, it fell short of all 14 measured coefficients, typically by a third."}, "notes": ["BoltzTraP2 interpolated the bands from 234 k-points that symmetry leaves distinct, and misses further points near the edges by about 2 meV.", "Each mass is that of one parabolic band with as many holes and the same conductivity or Seebeck coefficient.", "The values without an axis are for grains of all orientations side by side.", "While one sign of carrier conducts, the coefficient depends on how the relaxation time changes with energy, and not on its length. The second set of values has scattering in proportion to the density of states, which in doped crystals missed measurements by more, nearly always falling short, and sometimes had the wrong sign.", "Doping only moves the Fermi level in the static crystal's bands, which is crude at 10²¹ per cm³. Phonon drag and polarons are left out, and whether the crystal can be so doped or so heated isn't calculated.", "The remaining notes are on the crystal's structure and ground state.", "The gap in r²SCAN+rVV10 is typically 20 to 30% too narrow, by our tests."], "caution": "Some of these results are doubtful; see the notes after them.", "structure": {"cell": {"a": 9.181, "c": 5.81}, "sites": [["Mg", "2a", 0, 0, 0], ["Cd", "8g", 0.1005, 0.2981, 0.5008], ["S", "2c", 0, 0.5, 0.25], ["S", "8g", 0.0966, 0.8053, 0.7585]], "relaxed_in": "r²SCAN+rVV10", "starting_structure": "a calculated one, made by putting other elements into a structure from the Materials Project or the Crystallography Open Database and relaxing it with the learned potential PET-OMat"}, "values": {"net_doping_per_cm3": [1e+18, 1e+19, 1e+20, 1e+21], "seebeck_coefficient_microvolt_per_K": {"300 K": [617, 420, 233, 83], "600 K": [715, 517, 321, 140], "900 K": [763, 565, 367, 176]}, "seebeck_coefficient_with_scattering_by_density_of_states_microvolt_per_K": {"300 K": [533, 338, 167, 54], "600 K": [651, 453, 261, 99], "900 K": [707, 509, 313, 132]}, "seebeck_coefficient_by_axis_microvolt_per_K": {"a": {"300 K": [616, 419, 232, 83], "600 K": [714, 516, 320, 139], "900 K": [761, 563, 366, 175]}, "c": {"300 K": [620, 423, 235, 83], "600 K": [718, 520, 324, 143], "900 K": [766, 568, 370, 180]}}, "conductivity_over_relaxation_time_1e18_per_ohm_m_s": {"300 K": [0.024, 0.24, 2.4, 25], "600 K": [0.024, 0.24, 2.4, 24], "900 K": [0.023, 0.23, 2.3, 23]}, "conductivity_over_relaxation_time_by_axis_1e18_per_ohm_m_s": {"a": {"300 K": [0.025, 0.25, 2.5, 25], "600 K": [0.024, 0.24, 2.4, 24], "900 K": [0.023, 0.23, 2.3, 22]}, "c": {"300 K": [0.024, 0.24, 2.4, 25], "600 K": [0.024, 0.24, 2.4, 24], "900 K": [0.024, 0.24, 2.4, 23]}}, "fermi_level_below_the_valence_band_top_eV": {"300 K": [-0.11, -0.05, 0.02, 0.14], "600 K": [-0.29, -0.17, -0.04, 0.12], "900 K": [-0.48, -0.31, -0.12, 0.09]}, "conductivity_mass_in_electron_masses": {"300 K": [1.2, 1.2, 1.2, 1.1], "600 K": [1.2, 1.2, 1.2, 1.2], "900 K": [1.2, 1.2, 1.2, 1.2]}, "seebeck_mass_in_electron_masses": {"300 K": [2.6, 2.6, 2.7, 2.9], "600 K": [2.8, 2.8, 2.8, 2.8], "900 K": [2.7, 2.7, 2.7, 2.6]}, "highest_power_factor_over_relaxation_time_1e10_W_per_m_K2_s": {"300 K": 18, "600 K": 48, "900 K": 71}, "doping_at_that_power_factor_per_cm3": {"300 K": 5e+20, "600 K": 9e+20, "900 K": 1e+21}, "seebeck_coefficient_at_that_power_factor_microvolt_per_K": {"300 K": 119, "600 K": 146, "900 K": 176}, "gap_of_these_bands_eV": 2.02}, "ground_state": {"method": "r²SCAN+rVV10", "program": "dft", "energy_above_hull_meV_per_atom": 14, "magnetic_order": "none"}, "notes_on_the_results": {"notes": ["The bands have a gap of 2.02 eV, against a gap of 2.03 eV without spin–orbit coupling.", "Within 0.3 eV of their top, the valence bands have maxima at Γ (one valley, shared by 2 bands) and at Γ (one valley, 0.05 eV lower).", "The highest power factor is sought among the dopings of 10¹⁷ to 10²¹ per cm³ that give the coefficient the carriers' own sign, and leave the Fermi level within 0.5 eV of the gap. At 900 K it is still rising at one of those limits."]}, "run_times": {"this_property": ["r²SCAN single point, 2 runs (10 atoms): 8 s (45 k-points) and 16 s (160 k-points) on 4 vCPUs (AMD EPYC).", "r²SCAN single point with band energies, 2 runs (10 atoms, 45 k-points): 8 s (bands at 3 k-points) and 15 s (bands at 42 k-points) on 4 vCPUs (AMD EPYC).", "r²SCAN+SOC single point with band energies, 3 runs (10 atoms, 45 k-points): from 11 s (bands at 28 k-points) to 34 s (bands at 106 k-points) on 16 vCPUs (AMD EPYC), summing to 76 s.", "BoltzTraP2, band interpolation and Boltzmann transport (10 atoms, 16 bands, 234 irreducible k-points): 6 s on 4 vCPUs (AMD EPYC).", "BoltzTraP2, band interpolation and search for valleys (10 atoms, 16 bands, 234 irreducible k-points): 4 s on 4 vCPUs (AMD EPYC).", "Together these used 24 vCPU-minutes."]}}